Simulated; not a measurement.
{"formula": "Mg3Pt4Ge4", "space_group": "Immm", "property": "electric field gradients and quadrupole couplings", "method": {"name": "r²SCAN", "program": "dft", "known_error": "These runs use's own PAW data, which differ from the ground state's."}, "notes": ["The gradients are for atoms at rest. Vzz is the tensor's principal value of largest size. A coupling is the size of eQVzz/h, for the isotope's tabulated quadrupole moment Q (Stone, IAEA, INDC(NDS)-0833, 2021). A site's number counts its element's sites in the structure's order.", "Spin–orbit coupling is left out, which can move the gradients at and beside Pt. In our tests it moved some heavy elements' by next to nothing, and Bi's in Bi₂Se₃ by over half."], "caution": "Some of these results are doubtful; see the notes after them.", "values": {"sites": {"Mg1": {"Vzz_1e21_V_per_m2": 1.08, "asymmetry": 0.51, "isotope": "25Mg", "quadrupole_coupling_size_MHz": 5.2, "highest_NQR_line_MHz": 1.49}, "Mg2": {"Vzz_1e21_V_per_m2": 0.88, "asymmetry": 0.46, "isotope": "25Mg", "quadrupole_coupling_size_MHz": 4.26, "highest_NQR_line_MHz": 1.23}, "Pt1": {"Vzz_1e21_V_per_m2": -20.3, "asymmetry": 0.91, "Vzz_axis": "along c"}, "Pt2": {"Vzz_1e21_V_per_m2": -18.8, "asymmetry": 0.93, "Vzz_axis": "along b"}, "Ge": {"Vzz_1e21_V_per_m2": -8.09, "asymmetry": 0.64, "isotope": "73Ge", "quadrupole_coupling_size_MHz": 38.3, "highest_NQR_line_MHz": 6.17}}}, "structure": {"cell": {"a": 3.666, "b": 7.649, "c": 13.576}, "sites": [["Mg", "2a", 0, 0, 0], ["Mg", "4j", 0.5, 0, 0.392], ["Pt", "4h", 0, 0.2051, 0.5], ["Pt", "4i", 0, 0, 0.2258], ["Ge", "8l", 0, 0.2933, 0.328]], "relaxed_in": "r²SCAN", "starting_structure": "a calculated one from the Alexandria database"}, "ground_state": {"method": "r²SCAN", "program": "dft", "energy_above_hull_meV_per_atom": 67, "magnetic_order": "none"}, "notes_on_the_results": {"notes": ["By Löwdin's projections in the DFT code, Pt1's d orbitals hold 9.29 electrons, and dxy + dx²−y² − (dxz + dyz)/2 − dz² is +0.23, with z along the axis of Vzz; Pt2's d orbitals hold 9.02 electrons, and dxy + dx²−y² − (dxz + dyz)/2 − dz² is +0.16, with z along the axis of Vzz. These counts move charge from anions to cations, so they compare only between sites with like neighbours, and to about 0.03 electron. A positive imbalance makes Vzz more positive, but uneven p orbitals, which aren't counted, often outweigh it.", "The gradient at Pt1 and Pt2 is what is left of large parts that cancel.", "At Mg1, Mg2 and Ge, a coarser mesh of k-points may change the gradient by up to a quarter, or by 0.04 × 10²¹ V/m² where it is small.", "We haven't compared a gradient at Pt1 and Pt2 with measurement, so the known error doesn't cover it.", "Where the asymmetry is near 1, Vzz's sign and axis say little."]}, "run_times": {"this_property": ["r²SCAN single point with electric field gradients (11 atoms, 1,080 k-points): 2.0 min on 4 vCPUs (Intel Xeon).", "r²SCAN single point with electric field gradients on a coarser k-mesh as a check (11 atoms, 540 k-points): 79 s on 4 vCPUs (Intel Xeon).", "r²SCAN single point (11 atoms, 540 k-points): 14 s on 16 vCPUs (AMD EPYC).", "Together these used 17 vCPU-minutes."]}}